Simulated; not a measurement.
{"formula": "NaAg2AsCl6", "space_group": "R3", "property": "refractive index and optical absorption", "method": {"name": "r²SCAN+rVV10 by independent particles, moved to HSE06's gap, without excitons, local fields, phonons or spin–orbit coupling", "program": "dft", "known_error": "In our tests on 54 crystals with direct gaps over 1.2 eV, it missed the refractive index measured below the gap by 3% on average, while Abbe numbers were about a quarter too high, and absorption near the edge was often only half the measured."}, "notes": ["The onsets rest on HSE06's gap, which is too narrow in such halides, and leave out excitons, which lower a real edge and so take back part of that error. In our tests on five, that gap lay from 1.5 eV under the measured edge of absorption to 0.3 above it.", "Coordinates of k are in the reciprocal axes of the conventional cell.", "The remaining notes are on the crystal's structure and ground state.", "r²SCAN+rVV10 puts Cu's and Ag's filled d levels too high, so such a compound's gap is typically 1 to 2 eV too narrow, and can close."], "caution": "Some of these results are doubtful; see the notes after them.", "values": {"refractive_index_at_long_wavelengths": 2.04, "electronic_permittivity": 4.14, "refractive_index_at_589_nm": 2.11, "refractive_index_at_589_nm_by_polarisation": {"across c": 2.13, "along c": 2.07}, "birefringence_at_long_wavelengths": 0.05, "birefringence_at_589_nm": 0.059, "abbe_number": 19, "onset_of_direct_absorption_at_1_per_μm_eV": 4.19, "onset_above_band_gap_eV": 0.08, "onset_of_direct_absorption_at_10_per_μm_eV": 4.3, "direct_absorption_at_589_nm_per_μm": 0, "efficiency_of_an_ideal_solar_cell_0.5_μm_thick_by_direct_absorption_percent": 0.0}, "structure": {"cell": {"a": 6.798, "c": 17.625}, "sites": [["Na", "3a", 0, 0, 0], ["Ag", "3a", 0, 0, 0.2013], ["Ag", "3a", 0, 0, 0.7286], ["As", "3a", 0, 0, 0.512], ["Cl", "9b", 0.0032, 0.711, 0.5941], ["Cl", "9b", 0.0349, 0.3377, 0.0977]], "relaxed_in": "r²SCAN+rVV10", "starting_structure": "a calculated one from the Alexandria database"}, "ground_state": {"method": "r²SCAN+rVV10", "program": "dft", "energy_above_hull_meV_per_atom": 62, "magnetic_order": "none"}, "notes_on_the_results": {"notes": ["Every transition is moved up by 1.02 eV, which makes the least direct gap 4.18 eV, as in HSE06. The band gap in HSE06 is 4.12 eV, and without phonons nothing is absorbed between the two.", "The transition across r²SCAN+rVV10's least direct gap, at a point near k = (0, 0, 0.33), is weak: its Kane energy 2|p|²/m is 0.35 eV, as a mean over polarisations (0.52 across c and 0.00 along c). The first transition at that point whose mean Kane energy is 1 eV or more lies 0.92 eV higher.", "The polarisations' onsets lie close together: their spread, from where one reaches 1 per μm to where all do, is 0.07 eV.", "Up to 11 eV, the mean ε₂, smoothed by 0.1 eV, has peaks of 6.0 at 5.0 eV, 5.5 at 7.3 eV and 4.1 at 9.3 eV.", "Spin–orbit coupling, which is left out, narrows the least direct gap by 0.08 eV, and may move the onsets by as much.", "The remaining notes are on the crystal's structure and ground state.", "The crystal's relaxation moved far from the starting structure."]}, "run_times": {"this_property": ["HSE06 single point with band energies, 2 runs (10 atoms, 3×3×3 k-mesh): 21 s (bands at 1 k-point) and 25 s (bands at 5 k-points) on 16 vCPUs (Intel Xeon).", "r²SCAN+rVV10 single point with independent-particle optics (10 atoms, 4×4×4 k-mesh, 96 bands, k·p interpolation between the k-points): 54 s on 4 vCPUs (Intel Xeon).", "r²SCAN+rVV10 single point with independent-particle optics (10 atoms, 4×4×4 k-mesh, 1 k-point for the optics, 20 empty bands): 47 s on 4 vCPUs (Intel Xeon).", "Together these used 19 vCPU-minutes."]}}